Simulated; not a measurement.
{"formula": "YAl3Ge3", "space_group": "R-3", "property": "relaxed structure and formation energy", "method": {"name": "r²SCAN", "program": "dft", "known_error": "On alloys and other crystals with few anions or none in our tests, it missed measured formation enthalpies by 0.05 eV per atom and volumes by 1.5% on average. Its competing phases and elements may have used any of our builds. Put on one zero, their energies agreed within 0.13 meV per atom in nine of ten, but about one magnetic run in fifty ended in another state."}, "notes": ["A learned potential took the relaxation's first steps, and DFT finished it. No distortion of lower symmetry was looked for, except any that an order of spins or orbitals brings, so the crystal may be unstable against one.", "The hull is built from a list of measured and predicted phases of these elements, in the same method. Most of those were relaxed by a learned potential and then loosely by DFT, which in a few left the potential's cell as it was.", "In our tests the cohesive energies of 22 transition metals missed by 0.4 eV per atom on average, and a compound carries its elements' errors in proportion.", "The states at the Fermi level are averaged over about 0.1 eV.", "The formation energy is relative to hcp Y (ferromagnetic in r²SCAN, unlike the real metal; the moments lower that metal by about 40 meV per Y atom), fcc Al and diamond Ge.", "Our list of phases has no other structure of this formula, so none was compared."], "values": {"formation_energy_eV_per_atom": -0.352, "energy_above_hull_meV_per_atom": 0, "cohesive_energy_eV_per_atom": 4.14, "band_gap_eV": 0.0, "states_at_fermi_level_per_eV_per_atom": 0.11, "unenhanced_sommerfeld_coefficient_mJ_per_K2_per_mol_of_atoms": 0.26, "density_g_per_cm3": 4.2, "volume_Å3_per_atom": 21.89, "magnetic_order": "none", "dimensions_of_bonding": 3, "is_polar": false, "nearest_neighbours_Å": {"Al–Ge": 2.51, "Y–Ge": 2.95}, "neighbours": {"Y": "6 Ge at 2.95 Å and 6 Al (3 at 3.46 and 3 at 3.50 Å)", "Al": "4 Ge at 2.51 to 2.63 Å, 3 Al (2 at 3.00 and 1 at 3.03 Å) and 2 Y at 3.46 and 3.50 Å", "Ge": "4 Al at 2.51 to 2.63 Å and 2 Y at 2.95 Å"}, "lowest_mixture_of_other_formulas": [{"formula": "YAl2Ge2", "space_group": "P-3m1", "share_of_atoms": 0.714, "formation_energy_eV_per_atom": -0.485, "structure_is_from": "the Materials Project"}, {"formula": "Al", "share_of_atoms": 0.143}, {"formula": "Ge", "share_of_atoms": 0.143}], "energy_above_that_mixture_meV_per_atom": -5}, "structure": {"cell": {"a": 7.178, "c": 20.604}, "sites": [["Y", "6c", 0, 0, 0.1662], ["Al", "18f", 0.0027, 0.3339, 0.6224], ["Ge", "18f", 0.0016, 0.3314, 0.4169]], "relaxed_in": "r²SCAN", "before_relaxation": {"source": "a calculated one from the Alexandria database", "space_group": "R-3", "cell": {"a": 7.227, "c": 20.487}, "sites": [["Y", "6c", 0, 0, 0.1664], ["Al", "18f", 0.0016, 0.3385, 0.6221], ["Ge", "18f", 0.0006, 0.3248, 0.4187]]}}, "notes_on_the_results": {"notes": ["The relaxed crystal is itself among the listed phases, one from Alexandria.", "No moments survive from a start with parallel spins.", "It has no gap, as the valence and conduction bands overlap, by at least 0.37 eV."]}, "run_times": {"relaxation_and_ground_state": ["The learned potential PET-MAD, first guess at the structure, which DFT may not use (14 atoms): 10 s on 4 vCPUs (AMD EPYC).", "r²SCAN single point, 4 runs (14 atoms): from 5 s (100 k-points, light settings) to 20 s (100 k-points, spin-polarised, light settings) on 4 vCPUs (Intel Xeon), summing to 52 s.", "r²SCAN relaxation (14 atoms, 162 k-points, 5 steps): 3 s on one H100 GPU.", "r²SCAN single point with band energies, 2 runs (14 atoms, 196 k-points): 6 s (bands at 30 k-points) and 8 s (bands at 145 k-points) on 16 vCPUs (AMD EPYC).", "r²SCAN single point with band energies (14 atoms, 196 k-points, bands at 25 k-points): 18 s on 4 vCPUs (Intel Xeon 6975P-C).", "Together these used 9.1 vCPU-minutes and 3 s of an H100."]}}